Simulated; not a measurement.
{"series": "A free film of ZrO2 with faces that come from the fluorite cube's {111}, 10 layers of cations thick, at its crystal's own lattice, bare", "what_changes": "the phase and its face", "about": "These values are gathered from the members' own records, and the series may have further members that aren't given here. A pair of members is compared in the methods that have both. The methods disagree on it if two put it in opposite orders, each by more than any stated margin, and it's otherwise too close to tell if one is within that margin. Signs are counted likewise. A percentage is null where the mean size is within the margin. Agreement between methods doesn't show that they're right.", "quantities": [{"quantity": "the mean surface energy of its two faces, in J/m²", "methods_and_checks": ["Single points, in VASP unless another code is named, on r²SCAN+rVV10 structures that the learned potential PET-MAD searched, at 0 K with static nuclei. One-shot HSE06 is HSE06's energy and levels on r²SCAN+rVV10's orbitals, without self-consistency. r²SCAN+rVV10's bare surface energies, as means over Wulff shapes, against 17 measured on oxides, nearly all by calorimetry on powders: 28% off on average (our mark is 25%), and 7 are too large in size; the changes between them are 79% off (mark 50%), and 37 of 49 go the right way. This missed our marks. The measurements disagree too: monoclinic ZrO2 has 3.45 J/m² by its heat of solution (Radha et al., 2009), and 1.93 by that of adsorbing water (Drazin and Castro, 2015). r²SCAN+rVV10's shifts of the outer atoms, against 18 from diffraction on TiO2, Al2O3, MgO and ZnO: 64% off on average (our mark is 40%), and 12 are too large in size; 16 of 18 have the right sign. This missed our marks. A search with twice the effort, from another seed, found a lower form, by over 0.02 J/m², in 0 of 40 bare films that keep their phase. The largest gain was 0.00 J/m², or 0% of their mean surface energy. The records give the forms so found, but a film with no such start may have missed as much."], "members": [{"member": "monoclinic (P2₁/c), (-111)", "r²SCAN+rVV10": 1.36, "r²SCAN": 1.135, "PBEsol": 1.079, "LDA": 1.292, "one-shot HSE06": 1.038}, {"member": "monoclinic (P2₁/c), (111)", "r²SCAN+rVV10": 1.565, "r²SCAN": 1.338, "PBEsol": 1.282, "LDA": 1.522, "one-shot HSE06": 1.242}, {"member": "polar orthorhombic (Pca2₁), (111)", "note": "A film that we count as having left this phase is 0.02 J/m² lower in r²SCAN+rVV10. Its faces have over 11 μC/cm² of uncancelled charge."}, {"member": "tetragonal (P4₂/nmc), (101)", "r²SCAN+rVV10": 1.463, "r²SCAN": 1.237, "PBEsol": 1.194, "LDA": 1.421, "one-shot HSE06": 1.162}], "agreement": {"margin": 0.02, "all methods": {"on_each_member's_sign": {"agree": 3, "disagree": 0}, "on_each_pair's_order": {"agree": 3, "disagree": 0}}, "r²SCAN against r²SCAN+rVV10": {"on_each_member's_sign": {"agree": 3, "disagree": 0}, "on_each_pair's_order": {"agree": 3, "disagree": 0}, "mean_difference": -0.226, "mean_absolute_difference_as_percent_of_the_mean_size": 15.5, "mean_absolute_difference_in_changes_between_members_as_percent_of_their_mean_size": 1.0}, "PBEsol against r²SCAN+rVV10": {"on_each_member's_sign": {"agree": 3, "disagree": 0}, "on_each_pair's_order": {"agree": 3, "disagree": 0}, "mean_difference": -0.278, "mean_absolute_difference_as_percent_of_the_mean_size": 19.0, "mean_absolute_difference_in_changes_between_members_as_percent_of_their_mean_size": 6.8}, "LDA against r²SCAN+rVV10": {"on_each_member's_sign": {"agree": 3, "disagree": 0}, "on_each_pair's_order": {"agree": 3, "disagree": 0}, "mean_difference": -0.051, "mean_absolute_difference_as_percent_of_the_mean_size": 3.5, "mean_absolute_difference_in_changes_between_members_as_percent_of_their_mean_size": 12.7}, "one-shot HSE06 against r²SCAN+rVV10": {"on_each_member's_sign": {"agree": 3, "disagree": 0}, "on_each_pair's_order": {"agree": 3, "disagree": 0}, "mean_difference": -0.315, "mean_absolute_difference_as_percent_of_the_mean_size": 21.6, "mean_absolute_difference_in_changes_between_members_as_percent_of_their_mean_size": 10.7}}}, {"quantity": "the film's energy over the compound's usual crystal, in meV per cation", "methods_and_checks": ["Single points, in VASP unless another code is named, on r²SCAN+rVV10 structures that the learned potential PET-MAD searched, at 0 K with static nuclei. One-shot HSE06 is HSE06's energy and levels on r²SCAN+rVV10's orbitals, without self-consistency. r²SCAN+rVV10's bare surface energies, as means over Wulff shapes, against 17 measured on oxides, nearly all by calorimetry on powders: 28% off on average (our mark is 25%), and 7 are too large in size; the changes between them are 79% off (mark 50%), and 37 of 49 go the right way. This missed our marks. The measurements disagree too: monoclinic ZrO2 has 3.45 J/m² by its heat of solution (Radha et al., 2009), and 1.93 by that of adsorbing water (Drazin and Castro, 2015). r²SCAN+rVV10's shifts of the outer atoms, against 18 from diffraction on TiO2, Al2O3, MgO and ZnO: 64% off on average (our mark is 40%), and 12 are too large in size; 16 of 18 have the right sign. This missed our marks. A search with twice the effort, from another seed, found a lower form, by over 0.02 J/m², in 0 of 40 bare films that keep their phase. The largest gain was 0.00 J/m², or 0% of their mean surface energy. The records give the forms so found, but a film with no such start may have missed as much."], "members": [{"member": "monoclinic (P2₁/c), (-111)", "r²SCAN+rVV10": 188.4, "r²SCAN": 157.2, "PBEsol": 149.4, "LDA": 179.0, "one-shot HSE06": 143.8}, {"member": "monoclinic (P2₁/c), (111)", "r²SCAN+rVV10": 241.3, "r²SCAN": 206.3, "PBEsol": 197.7, "LDA": 234.7, "one-shot HSE06": 191.5}, {"member": "polar orthorhombic (Pca2₁), (111)", "note": "A film that we count as having left this phase is 0.02 J/m² lower in r²SCAN+rVV10. Its faces have over 11 μC/cm² of uncancelled charge.", "r²SCAN+rVV10": 283.7, "r²SCAN": 262.5, "PBEsol": 257.5, "LDA": 281.9, "one-shot HSE06": 258.4}, {"member": "tetragonal (P4₂/nmc), (101)", "r²SCAN+rVV10": 268.4, "r²SCAN": 255.3, "PBEsol": 248.1, "LDA": 256.4, "one-shot HSE06": 261.5}], "agreement": {"margin": 3.0, "all methods": {"on_each_member's_sign": {"agree": 4, "disagree": 0}, "on_each_pair's_order": {"agree": 5, "disagree": 1}}, "r²SCAN against r²SCAN+rVV10": {"on_each_member's_sign": {"agree": 4, "disagree": 0}, "on_each_pair's_order": {"agree": 6, "disagree": 0}, "mean_difference": -25.1, "mean_absolute_difference_as_percent_of_the_mean_size": 10.2, "mean_absolute_difference_in_changes_between_members_as_percent_of_their_mean_size": 24.2}, "PBEsol against r²SCAN+rVV10": {"on_each_member's_sign": {"agree": 4, "disagree": 0}, "on_each_pair's_order": {"agree": 6, "disagree": 0}, "mean_difference": -32.3, "mean_absolute_difference_as_percent_of_the_mean_size": 13.1, "mean_absolute_difference_in_changes_between_members_as_percent_of_their_mean_size": 26.4}, "LDA against r²SCAN+rVV10": {"on_each_member's_sign": {"agree": 4, "disagree": 0}, "on_each_pair's_order": {"agree": 6, "disagree": 0}, "mean_difference": -7.45, "mean_absolute_difference_as_percent_of_the_mean_size": 3.0, "mean_absolute_difference_in_changes_between_members_as_percent_of_their_mean_size": 10.7}, "one-shot HSE06 against r²SCAN+rVV10": {"on_each_member's_sign": {"agree": 4, "disagree": 0}, "on_each_pair's_order": {"agree": 5, "disagree": 1}, "mean_difference": -31.6, "mean_absolute_difference_as_percent_of_the_mean_size": 12.9, "mean_absolute_difference_in_changes_between_members_as_percent_of_their_mean_size": 47.3}}}, {"quantity": "the film's gap, in eV", "methods_and_checks": ["Single points, in VASP unless another code is named, on r²SCAN+rVV10 structures that the learned potential PET-MAD searched, at 0 K with static nuclei. One-shot HSE06 is HSE06's energy and levels on r²SCAN+rVV10's orbitals, without self-consistency. The crystals' ionisation energies in HSE06, one-shot or self-consistent, against 9 from photoemission on oxides and GaN: 7% off on average (our mark is 10%), and 3 are too large in size; the changes between them are 71% off (mark 50%), and 24 of 27 go the right way. This missed our marks. A search with twice the effort, from another seed, found a lower form, by over 0.02 J/m², in 0 of 40 bare films that keep their phase. The largest gain was 0.00 J/m², or 0% of their mean surface energy. The records give the forms so found, but a film with no such start may have missed as much. One-shot gaps are wider than self-consistent ones by 10% in TiO2, 32% in CeO2, and within 5% of them in our other compounds that had both."], "members": [{"member": "monoclinic (P2₁/c), (-111)", "r²SCAN+rVV10": 3.85, "one-shot HSE06": 5.03}, {"member": "monoclinic (P2₁/c), (111)", "r²SCAN+rVV10": 4.07, "one-shot HSE06": 5.26}, {"member": "polar orthorhombic (Pca2₁), (111)", "note": "A film that we count as having left this phase is 0.02 J/m² lower in r²SCAN+rVV10. Its faces have over 11 μC/cm² of uncancelled charge.", "r²SCAN+rVV10": 1.03, "one-shot HSE06": 2.24}, {"member": "tetragonal (P4₂/nmc), (101)", "r²SCAN+rVV10": 4.21, "one-shot HSE06": 5.44}], "agreement": {"margin": 0.05, "one-shot HSE06 against r²SCAN+rVV10": {"on_each_member's_sign": {"agree": 4, "disagree": 0}, "on_each_pair's_order": {"agree": 6, "disagree": 0}, "mean_difference": 1.2, "mean_absolute_difference_as_percent_of_the_mean_size": 36.6, "mean_absolute_difference_in_changes_between_members_as_percent_of_their_mean_size": 1.7}}}, {"quantity": "the crystal's ionisation energy through the film's faces, as their mean, in eV", "methods_and_checks": ["Single points, in VASP unless another code is named, on r²SCAN+rVV10 structures that the learned potential PET-MAD searched, at 0 K with static nuclei. One-shot HSE06 is HSE06's energy and levels on r²SCAN+rVV10's orbitals, without self-consistency. The crystals' ionisation energies in HSE06, one-shot or self-consistent, against 9 from photoemission on oxides and GaN: 7% off on average (our mark is 10%), and 3 are too large in size; the changes between them are 71% off (mark 50%), and 24 of 27 go the right way. This missed our marks. A search with twice the effort, from another seed, found a lower form, by over 0.02 J/m², in 0 of 40 bare films that keep their phase. The largest gain was 0.00 J/m², or 0% of their mean surface energy. The records give the forms so found, but a film with no such start may have missed as much. One-shot gaps are wider than self-consistent ones by 10% in TiO2, 32% in CeO2, and within 5% of them in our other compounds that had both."], "members": [{"member": "monoclinic (P2₁/c), (-111)", "r²SCAN+rVV10": 7.17, "one-shot HSE06": 7.9}, {"member": "monoclinic (P2₁/c), (111)", "r²SCAN+rVV10": 7.24, "one-shot HSE06": 7.97}, {"member": "polar orthorhombic (Pca2₁), (111)", "note": "A film that we count as having left this phase is 0.02 J/m² lower in r²SCAN+rVV10. Its faces have over 11 μC/cm² of uncancelled charge."}, {"member": "tetragonal (P4₂/nmc), (101)", "r²SCAN+rVV10": 7.55, "one-shot HSE06": 8.27}], "agreement": {"margin": 0.05, "one-shot HSE06 against r²SCAN+rVV10": {"on_each_member's_sign": {"agree": 3, "disagree": 0}, "on_each_pair's_order": {"agree": 3, "disagree": 0}, "mean_difference": 0.727, "mean_absolute_difference_as_percent_of_the_mean_size": 9.9, "mean_absolute_difference_in_changes_between_members_as_percent_of_their_mean_size": 2.6}}}, {"quantity": "the mean surface stress, in N/m", "methods_and_checks": ["Single points, in VASP unless another code is named, on r²SCAN+rVV10 structures that the learned potential PET-MAD searched, at 0 K with static nuclei. One-shot HSE06 is HSE06's energy and levels on r²SCAN+rVV10's orbitals, without self-consistency. It hasn't been checked against measurements. A search with twice the effort, from another seed, found a lower form, by over 0.02 J/m², in 0 of 40 bare films that keep their phase. The largest gain was 0.00 J/m², or 0% of their mean surface energy. The records give the forms so found, but a film with no such start may have missed as much."], "members": [{"member": "monoclinic (P2₁/c), (-111)", "r²SCAN+rVV10": 2.94}, {"member": "monoclinic (P2₁/c), (111)", "r²SCAN+rVV10": 3.19}, {"member": "polar orthorhombic (Pca2₁), (111)", "note": "A film that we count as having left this phase is 0.02 J/m² lower in r²SCAN+rVV10. Its faces have over 11 μC/cm² of uncancelled charge."}, {"member": "tetragonal (P4₂/nmc), (101)", "r²SCAN+rVV10": 5.16}]}]}